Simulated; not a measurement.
{"property": "capture of carriers at a defect's level", "host": "monoclinic HfO₂", "formula": "HfO2", "space_group": "P2_1/c", "defect": "an interstitial Ir", "symbol": "Ir_i", "level": "(+1/0)", "series": ["Capture at the levels of Ir_i in monoclinic HfO₂", "Capture at the (+1/0) level of Ir_i in monoclinic HfO₂, alone and with a neighbouring defect", "Capture at the (+1/0) level of interstitials in monoclinic HfO₂", "Capture at the (+1/0) level of interstitial Ir, in several hosts"], "method": "Every value is calculated by DFT, and not measured, in our plane-wave PAW DFT code. Each is under its method's name: the screened hybrid HSE06; DD-r²SCAN, which is r²SCAN with a share of 1/ε∞ = 0.22 of unscreened exact exchange; the middle-range hybrid HISS; or plain r²SCAN, whose gap is too narrow. The cell has 144 sites, on r²SCAN's lattice, with one mean-value k-point and smooth cutoffs centred on 510 eV (HSE06 and HISS) and 570 eV (DD-r²SCAN and r²SCAN). Each charge's start came from a search of many sites, shapes and spins in r²SCAN and HSE06. HSE06 relaxed those starts. To find two states that a downhill path joins, one charge's structure is then given the other charge and relaxed. Each method relaxed both states at those spins, and followed each along the line through the minima, with closed shells kept unpolarised. Lower electronic states were searched for at both minima's structures, and not at the other points. The points take a looser SCF tolerance than the default, which moved a test's energy by under 0.2 meV. Where the carrier leaves its orbital on the defect, the difference of the two curves is extended as a straight line. Levels have Kumagai and Oba's correction (Phys. Rev. B 89, 195205), and count from that method's own band edges. The ions beyond the cell are added, as a second vibration that a point charge displaces, to the relaxation energies, Huang–Rhys factors, light, barriers and cross-sections. Cross-sections follow Alkauskas, Yan and Van de Walle (Phys. Rev. B 90, 075202), on each method's anharmonic curves. All take HSE06's electron–phonon coupling with the bands within 26 meV of the edge, uncorrected for the cell's charge, and a point charge's Sommerfeld factor at HSE06's harmonic mean mass. That analysis is by our own code. There is no spin–orbit coupling, dispersion term, vibrational entropy or narrowing of the gap by vibrations.", "lab_check": {"result": "This kind missed most of the marks that were set before it was compared with measurements. Only its levels passed. The figures are HSE06's, mostly for Si, Ge and GaN, and no gate oxide or silicon nitride was checked.", "levels": "Passed in HSE06 and DD-r²SCAN, and missed in the other two. 55 of 57 were found, and missed by 0.13 eV on average (10% of the gap), and by up to 0.67. DD-r²SCAN's missed by 0.13, HISS's by 0.18 and r²SCAN's by 0.28. Differences within a host missed by 0.14 eV, which is 90% of their mean size, though those over 0.2 eV had the right sign in 93% of pairs. The only three in oxides (Ga₂O₃ and ZnO) were all about 0.4 eV too shallow (34 to 71% of their depth). HSE06's gaps of GaN and AlN are 8% too narrow, and the other hybrids' 5 to 16% too wide. Oxides' gaps may be further off.", "relaxation_energies": "Missed. 20 were too large by 0.17 eV on average (53% of the measured mean), as an offset and not a factor, and the other hybrids' were larger still. In GaN about 0.07 eV of that comes from how the measured ones are defined. Changes within a host were good to 28%, and those over 0.1 eV had the right sign in 96% of pairs. Ten phonon energies were 37% too low, largely as they leave out the ions beyond the cell.", "light": "Missed. All 16 energies were too low, by 0.45 eV on average (17%; DD-r²SCAN's missed by 12% and HISS's by 11%) and by up to 1.3 in ZnO, though changes over 0.2 eV within a host all had the right sign. Ten widths in GaN were within 11% on average, but their order was unreliable.", "cross_sections": "Missed badly. 30 of 44 got a value. The 16 that release under three times their relaxation energy were off by a median factor of 10, and by up to 10⁵. The other 14 were off by a median factor of about 6,000, and by up to 10¹⁰ or more, nearly all too low, as were all 7 at attractive centres.", "barriers": "Missed. The cross-sections' own had a value for only 11, which missed by 0.02 eV on average, or as much as their size. Of the 16 classical barriers on the curves, 8 were under 0.1 eV, and the rest were 0.12 to 2.3 eV. So a high barrier or a small cross-section here doesn't show that the real capture is slow."}, "known_error": "A random sample, of 69 levels of 25 defects, was repeated in HSE06 in a cell about twice as large, at one k-point. In gaps over 2 eV the levels moved by 0.3% of the gap on average, the relaxation energies by 1.5% of their mean and the barriers by 5% of theirs. In narrower gaps those were 1.3%, 7% and 27%, the last mostly in a few cases. Cross-sections typically moved under twofold, but at worst by over 10⁵ (in Ge). By the later, fuller set of those repeats, about one in nine distances between the minima, and one in seven Huang–Rhys factors, moved by 10% or more. Searching 26 crossings in all coordinates changed their barriers by about 20% of their mean, and lowered 5 by over 0.1 eV. In a small cell, VASP's HSE06 repeated 172 sums of the two relaxation energies to 0.3% of their mean in the wider gaps, and to 0.5% in the narrower. In one more it ended in another electronic state, and was 55% higher. A barrier that rests on an extended curve is rough. Searching 47 defects again, with three times the random moves, found a state that was over 0.1 eV lower at 5 of their 154 stable charges (3%), all in oxides.", "definitions": "Q is the mass-weighted distance along the straight line from the higher charge's minimum (x = 0) to the lower's (x = 1). A charge's relaxation energy is its energy at the other's structure above its own minimum. Its phonon energy is from the cell's curvature along Q about that minimum, and its Huang–Rhys factor counts the phonons in its relaxation. A barrier on the curves is the least classical energy at which the two states meet, with the carrier at its band's edge. Tunnelling or a crossing off the line can make a real activation energy far lower, and a repulsive centre's field adds to it. Marcus's is (released − λ)²/4λ, for the mean relaxation energy λ, where the two are within twofold. A capture is inverted if it releases more than the final charge's relaxation energy. Light's energies are vertical ones, between the level and that band's edge. They're given where they lie in the gap and both charges keep the carrier on the defect, and don't show that it glows. A width is at half height, for a Gaussian. It takes one vibration along the line for all those in the cell, and so is narrower than they would give wherever soft and stiff ones both take part. A cross-section is for direct capture by many phonons alone, into one final structure, and is the coefficient over √(3kT/m), with the density-of-states mass. It leaves out capture through excited or hydrogen-like states, other vibrations, Auger capture and light, so a real one can be far larger. The carrier is taken to be in its band, though many oxides trap holes by themselves. A host's atom between the sites, with an empty site beside it, has sometimes just swung aside by about 1 Å, with its bonds whole. A small v is a vacancy.", "notes_with_values_in_HSE06_unless_they_name_another_method": ["In this host HSE06 traps a hole with no defect, about 0.11 eV from its band's edge. So a defect binds one only by as much as its level is deeper than that.", "Some of these results are doubtful; see the notes after them."], "band_gap_eV": {"HSE06": 5.72, "DD-r²SCAN": 6.58, "HISS": 6.58, "r²SCAN": 4.59}, "level_above_valence_band_eV": {"HSE06": 5.04, "DD-r²SCAN": 5.5, "HISS": 5.87, "r²SCAN": 4.08}, "distance_between_the_minima_u½Å": {"HSE06": 6.41, "DD-r²SCAN": 6.4, "HISS": 6.35, "r²SCAN": 6.53}, "longest_move_of_an_atom_Å": {"HSE06": 0.43, "DD-r²SCAN": 0.44, "HISS": 0.43, "r²SCAN": 0.45}, "part_of_each_relaxation_energy_from_ions_beyond_the_cell_eV": 0.28, "states": [{"charge": 1, "net_spin_μB": 0, "structure_in_HSE06": "One Ir lies between the sites, with 4 O at 2.04 Å and 2 Hf at 2.54 Å.", "relaxation_energy_eV": {"HSE06": 2.02, "DD-r²SCAN": 2.11, "HISS": 2.17, "r²SCAN": 1.92}, "phonon_energy_meV": {"HSE06": 22, "DD-r²SCAN": 22, "HISS": 23, "r²SCAN": 20}, "Huang_Rhys_factor": {"HSE06": 83.0, "DD-r²SCAN": 85.0, "HISS": 86.0, "r²SCAN": 84.0}}, {"charge": 0, "net_spin_μB": 1, "structure_in_HSE06": "One Ir lies between the sites, with 5 O at 2.07 to 2.54 Å and 4 Hf at 2.51 to 2.83 Å.", "relaxation_is_a_rough_one_from_an_extended_curve_in": "HSE06 and r²SCAN", "relaxation_energy_eV": {"HSE06": 1.48, "DD-r²SCAN": 0.79, "HISS": 0.67, "r²SCAN": 1.4}, "phonon_energy_meV": {"HSE06": 18, "DD-r²SCAN": 19, "HISS": 19, "r²SCAN": 18}, "Huang_Rhys_factor": {"HSE06": 69.0, "DD-r²SCAN": 30.0, "HISS": 23.0, "r²SCAN": 66.0}}], "electron_capture": {"reaction": "Ir_i(+1) + e⁻ → Ir_i(0)", "centre": "attractive", "energy_released_eV": {"HSE06": 0.68, "DD-r²SCAN": 1.08, "HISS": 0.71, "r²SCAN": 0.51}, "barrier_rests_on_an_extended_curve_in": "HSE06, DD-r²SCAN, HISS and r²SCAN", "barrier_on_the_curves_eV": {"DD-r²SCAN": 0.07}, "Marcus's_barrier_eV": {"HSE06": 0.16, "r²SCAN": 0.2}, "emitted_light_eV": {"DD-r²SCAN": 0.29}, "absorbed_light_that_frees_the_carrier_eV": {"HSE06": 2.7, "DD-r²SCAN": 3.19, "HISS": 2.88, "r²SCAN": 2.42}, "doubts_on_the_cross_section": "A value over 2.7e-14 cm² passes what s-wave scattering allows at 300 K, so it only shows that the capture is very fast.", "direct_multiphonon_cross_section_at_300_K_cm²": {"HSE06": 1.8e-14, "DD-r²SCAN": 1.9e-13, "HISS": 4.4e-15, "r²SCAN": 3.6e-15}, "its_range_among_the_hybrids_in_decades": 1.6, "in_HSE06": {"coupling_eV_per_u½Å": 0.056, "coupling_taken_at": "Ir_i(0)", "Sommerfeld_factor_at_300_K": 10.0, "coefficient_at_300_K_cm³_per_s": 1.7e-07, "cross_section_cm²": {"150 K": 1.8e-15, "450 K": 4.2e-14}, "its_activation_energy_near_300_K_eV": 0.07}}, "hole_capture": {"reaction": "Ir_i(0) + h⁺ → Ir_i(+1)", "centre": "neutral", "energy_released_eV": {"HSE06": 5.04, "DD-r²SCAN": 5.5, "HISS": 5.87, "r²SCAN": 4.08}, "barrier_rests_on_an_extended_curve_in": "DD-r²SCAN and HISS", "barrier_on_the_curves_eV": {"DD-r²SCAN": "over 2.5", "HISS": "over 2.5"}, "Marcus's_barrier_eV": {"HSE06": 1.55, "r²SCAN": 0.88}, "emitted_light_eV": {"HSE06": 3.02, "DD-r²SCAN": 3.39, "HISS": 3.7, "r²SCAN": 2.16}, "its_width_at_0_K_eV": {"HSE06": 0.52, "DD-r²SCAN": 0.54, "HISS": 0.54, "r²SCAN": 0.51}, "absorbed_light_that_frees_the_carrier_eV": {"DD-r²SCAN": 6.29, "HISS": 6.53}, "doubts_on_the_cross_section": "The coupling along the line is very weak, as it is where symmetry forbids it, so other vibrations, or a band just past the edge, may carry the capture.", "direct_multiphonon_cross_section_at_300_K_cm²": {"HSE06": "under 1e-24", "DD-r²SCAN": "under 1e-24", "HISS": "under 1e-24", "r²SCAN": "under 1e-24"}, "in_HSE06": {"coupling_eV_per_u½Å": 0.0001, "coupling_taken_at": "Ir_i(0)", "Sommerfeld_factor_at_300_K": 1.0}}, "agreement_between_methods": {"the_level_lies": {"in the gap's upper half": "HSE06, DD-r²SCAN, HISS and r²SCAN"}, "the_lower_barrier_on_the_curves_is": {"the electron's": "HSE06, DD-r²SCAN, HISS and r²SCAN"}, "the_electron's_capture_is": {"not inverted": "HSE06 and r²SCAN", "inverted": "DD-r²SCAN and HISS"}, "the_hole's_capture_is": {"inverted": "HSE06, DD-r²SCAN, HISS and r²SCAN"}, "range_of_λ_among_the_hybrids_as_percent_of_its_mean": 21}, "atoms_in_HSE06": {"orbital_that_takes_the_carrier": "By Löwdin's projections at x = 0.5 and one k-point, which can make like atoms differ, it has 34% on Ir1 (mostly d), 12% on Hf1 (mostly d), 9% on O4 (mostly p), 6% on Hf2 (mostly d), 6% on Hf4 (mostly d) and 6% on O3 (mostly p), and 3% on the half of the atoms that is furthest from the defect.", "bonds_and_near_distances_that_change_most_Å_from_+1_to_0": ["Hf5–Ir1 3.272 → 2.834", "O4–Ir1 2.043 → 2.474", "O5–Ir1 2.801 → 2.538", "Hf3–Ir1 2.930 → 2.753", "O3–Ir1 2.043 → 2.161", "O5–Hf5 2.299 → 2.381"], "columns": "atom | place at x = 0, in Å from the defect's middle | move to x = 1, in Å | moments at x = 0 and 1, in μB | Bader charges likewise", "nearest_atoms": ["Ir1 | 0.00 0.00 0.00 | 0.14 0.35 0.13 | 0.00 0.56 | 0.44 0.03", "O1 | -0.06 -0.92 1.82 | 0.06 0.07 0.00 | 0.00 0.01 | -1.29 -1.30", "O2 | 0.06 0.92 -1.82 | 0.04 0.07 -0.01 | 0.00 0.00 | -1.29 -1.29", "O3 | -0.55 1.76 0.88 | -0.26 0.29 0.20 | 0.00 0.12 | -1.28 -1.26", "O4 | 0.55 -1.76 -0.88 | 0.02 -0.09 -0.04 | 0.00 0.13 | -1.28 -1.33", "Hf1 | 1.91 -0.18 -1.66 | -0.06 -0.07 0.00 | 0.00 0.07 | 2.68 2.64", "Hf2 | -1.91 0.18 1.66 | 0.03 0.00 -0.06 | 0.00 -0.01 | 2.68 2.63", "O5 | 2.47 1.31 -0.17 | 0.02 -0.05 0.00 | 0.00 0.01 | -1.40 -1.38", "Hf3 | -1.28 2.41 -1.06 | -0.01 0.00 0.05 | 0.00 -0.01 | 2.76 2.71", "Hf4 | 1.28 -2.41 1.06 | -0.01 0.03 -0.03 | 0.00 0.02 | 2.76 2.76", "Hf5 | 1.27 2.82 1.08 | -0.08 -0.02 0.02 | 0.00 0.01 | 2.77 2.70", "O6 | 0.07 4.31 1.79 | 0.04 0.10 -0.01 | 0.00 0.00 | -1.36 -1.35"]}, "curves_in_HSE06": {"columns": "x | Q in u½Å | the cell's energy in eV above its own minimum, of Ir_i(+1) | of Ir_i(0). Brackets mark a point that the curve leaves out, as one charge's electrons are changing their state there or before it, and a dash one that wasn't obtained.", "points": ["-0.88 | -5.65 | 2.646 | (3.243)", "-0.68 | -4.39 | 1.442 | (2.019)", "-0.48 | -3.07 | 0.635 | (1.176)", "-0.26 | -1.69 | 0.175 | (0.659)", "0.00 | 0.00 | 0.000 | (0.393)", "0.25 | 1.60 | 0.131 | (0.388)", "0.50 | 3.20 | 0.489 | 0.331", "0.75 | 4.81 | 1.033 | 0.098", "1.00 | 6.41 | 1.731 | 0.000", "1.31 | 8.37 | 2.756 | 0.164", "1.58 | 10.13 | 3.818 | 0.606", "1.88 | 12.03 | 5.122 | 1.406", "2.18 | 13.99 | (6.729) | 2.631"]}, "host_crystal": {"primitive_cell_Å": ["5.1136 0.0000 -0.0068", "0.0000 5.1816 0.0000", "-0.8647 0.0000 5.2237"], "supercell_matrix": [[-1, 2, -1], [1, 2, 1], [2, -1, -1]], "nearest_image_Å": 12.4, "means_over_directions_in_r²SCAN": {"optical_permittivity": 4.55, "static_permittivity": 17.6, "mean_longitudinal_optical_phonon_meV": 83}, "masses_of_one_band_and_valley_in_HSE06": {"electron": {"density_of_states": 1.6, "harmonic_mean": 1.3}, "hole": {"density_of_states": 3.1, "harmonic_mean": 2.7}}}, "notes_on_the_results": {"notes_with_values_in_HSE06_unless_they_name_another_method": ["Ir_i(0) is never the lowest charge (a negative U), by at least 0.77 eV: +1 and -1 are equal at 4.27 eV from the valence band's edge.", "In HSE06, DD-r²SCAN and HISS the carrier changes its orbital on the defect between the minima. The curves keep to one orbital, so barriers beyond that change are less sure."]}, "run_times": ["HSE06 relaxation and search for lower electronic states in our DFT code, 3 runs (145 atoms): 31 to 41 s each on one H200.", "HSE06 in our DFT code: both charges' relaxations, the points of both curves, and the searches for lower electronic states (145 atoms): 295 s on one H200.", "HSE06 relaxation of the perfect supercell, and band edges in the primitive cell, in our DFT code (144 atoms): 19 s on one H200.", "HSE06 electron–phonon couplings with the band edges in our DFT code (145 atoms): 159 s on one H200.", "DD-r²SCAN in our DFT code: both charges' relaxations, the points of both curves, and the searches for lower electronic states (145 atoms): 404 s on one H200.", "DD-r²SCAN relaxation of the perfect supercell, and band edges in the primitive cell, in our DFT code (144 atoms): 26 s on one H200.", "HISS in our DFT code: both charges' relaxations, the points of both curves, and the searches for lower electronic states (145 atoms): 318 s on one H200.", "HISS relaxation of the perfect supercell, and band edges in the primitive cell, in our DFT code (144 atoms): 49 s on one H200.", "r²SCAN in our DFT code: both charges' relaxations, the points of both curves, and the searches for lower electronic states (145 atoms): 2,861 s on 32 vCPUs (Intel Xeon).", "r²SCAN relaxation of the perfect supercell, and band edges in the primitive cell, in our DFT code (144 atoms): 21 s on 32 vCPUs (AMD EPYC)."]}